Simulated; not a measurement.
{"formula": "FeAuO4", "space_group": "I4_1md", "property": "spontaneous polarisation and its reversal", "method": {"name": "r²SCAN+U (U = 2.5 eV on Fe), with a search for a non-polar structure from which the Berry phase could be followed, at 0 K", "program": "The DFT code, with our own scripts for that search", "known_error": "The error of these figures isn't known, since our tests against measurement counted no such run."}, "notes": ["The search went on to far references, which take a large shear, or a shift of over 1.2 Å for some atom or 0.56 Å as a root mean square.", "References were sought only in the crystal's primitive cell. An antipolar order that needs a larger cell wasn't tried, and could lie far lower, even below the crystal.", "The values leave out spin–orbit coupling.", "The remaining notes are on the crystal's structure and ground state.", "In our tests on oxides, the gap in r²SCAN with a U missed measured ones by 0.5 eV on average, and was about as often too wide as too narrow.", "r²SCAN+U can choose the wrong magnetic order, or give one to a crystal that really has none."], "caution": "Some of these results are doubtful; see the notes after them.", "values": {"spontaneous_polarisation_μC_per_cm2": null, "switching_barrier_upper_bound_meV_per_atom": null, "polar_well_depth_upper_bound_meV_per_atom": null, "ideal_switching_field_upper_bound_MV_per_cm": null}, "structure": {"cell": {"a": 6.439, "c": 6.305}, "sites": [["Fe", "4a", 0, 0, 0], ["Au", "4a", 0, 0, 0.4829], ["O", "8b", 0, 0.1903, 0.7416], ["O", "8b", 0, 0.1949, 0.2386]], "relaxed_in": "r²SCAN+U (U = 2.5 eV on Fe)", "starting_structure": "a calculated one from the Alexandria database"}, "ground_state": {"method": "r²SCAN+U", "program": "dft", "energy_above_hull_meV_per_atom": 135, "magnetic_order": "antiferromagnetic"}, "notes_on_the_results": {"notes": ["No polarisation or barrier is given. The reference is a non-polar structure halfway to the reversed crystal, but it came out with no gap, or one under 0.15 eV, which in a magnet may be a failing of the calculation. Each atom is taken straight to a nearby place of its kind in the reversed copy, so routes on which a group turns far, and most on which layers slide, aren't tried.", "Relaxed with its symmetry held, the reference has space group I4_1/amd, and came out 452 meV per atom above the crystal.", "With its own axes and origin (choice 2), it has a = 6.361 Å and c = 6.981 Å, with Fe at 4a (0, 0.75, 0.125), Au at 4b (0, 0.25, 0.375) and O at 16h (0, 0.0567, 0.6722).", "The reference lies so high that it says little of how firmly the crystal is polar, and no depth is given for the polar well.", "A far one, in space group C2/c, lies 280 meV per atom above the crystal. It gives no polarisation, since it came out with no gap, or one under 0.15 eV, which in a magnet may be a failing of the calculation.", "The remaining notes are on the crystal's structure and ground state.", "The crystal's relaxation began in space group Fdd2 with 12 atoms in the primitive cell, and ended within 0.03 Å of the higher symmetry of space group I4_1md."]}, "run_times": {"this_property": ["r²SCAN+U relaxation, 6 runs (12 atoms, spin-polarised): from 16 s (7×7×7 k-mesh, 3 steps) to 92 s (160 k-points, 16 steps) on 16 vCPUs (Intel Xeon), summing to 4.1 min.", "r²SCAN+U single point, 3 runs (12 atoms, spin-polarised): from 18 s (9×9×9 k-mesh) to 46 s (720 k-points) on 16 vCPUs (Intel Xeon), summing to 83 s.", "r²SCAN+U single point with band energies, 4 runs (12 atoms, 9×9×9 k-mesh, spin-polarised): from 16 s (bands at 152 k-points) to 70 s (bands at 488 k-points) on 16 vCPUs, summing to 2.4 min.", "Together these used 2.1 vCPU-hours."]}}